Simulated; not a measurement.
{"formula": "Sn3GeO8", "space_group": "Immm", "property": "point defect", "of": {"defect": "interstitial H"}, "method": {"name": "r²SCAN supercell at one k-point, searched from several starting structures in PBEsol, corrected for its size, and set against HSE06's band edges, with the energies of the states that are stable or nearly so from a larger supercell of 252 atoms", "program": "VASP 6.6.1, with our DFT code for the band edges and the permittivity, and pydefect 0.10.1 for the correction", "known_error": "Hydrogen's levels were 0.07 eV from measured ones on average in eight semiconductors; formation energies were 0.5 eV off for Schottky and Frenkel pairs, nearly all in halides, and a like calculation of neutral oxygen vacancies was 0.8 eV off; those tests had no larger supercell."}, "notes": ["Charges from +1 to −1 were calculated, in a supercell of 96 atoms whose images lie 11.2 Å apart. There, at one mean-value k-point, away from Γ, VASP relaxed 15 defect structures with PBEsol, and then, with r²SCAN, the best at each charge that the defect held. A relaxation stops, often at its first step in the second functional, once it is predicted to gain under 4 meV more in the first or 8 meV in the second, and that gain is counted. One that runs out of steps may have up to 50 meV left. The size correction (after Kumagai and Oba) uses a static permittivity of 10.2 to 13.8 by axis.", "Only its likeliest places were calculated, so a lower one may have been missed. Only the nearest neighbours are listed, so longer bonds may be left out. HSE06 often makes so wide a gap too narrow, by a few tenths of an eV or, in the widest, by over 2 eV, so levels may lie further from one edge or both than is given, and one just inside the true gap may be missed. The edges' error also passes into the formation energies of charged states, and of those with a shallow or localised carrier.", "The remaining notes are on the crystal's structure and ground state.", "The gap of an oxide of Zn, Cd, In or tetravalent Sn in r²SCAN is often half the real one."], "caution": "Some of these results are doubtful; see the notes after them.", "values": {"host_band_gap_eV": 2.88, "stable_charges": [1, 0], "transition_levels": [{"charges": "+1/0", "above_valence_band_eV": 2.85, "below_conduction_band_eV": 0.02, "kind": "shallow donor"}], "formation_energy_with_fermi_level_at_valence_band_top_eV": {"+1": -1.85, "0": 1.0}, "formation_energy_with_fermi_level_in_mid_gap_eV": -0.41, "growth_for_these_energies": {"favours_the_defect": "most", "chemical_potentials_from_elements_at_0_K_eV": {"H": -0.71}, "in_equilibrium_with": ["H₂ gas at 1000 K and 1 bar"]}}, "structure": {"cell": {"a": 6.239, "b": 6.609, "c": 6.627}, "sites": [["Sn", "2a", 0, 0, 0], ["Sn", "4f", 0.2494, 0.5, 0], ["Ge", "2b", 0, 0.5, 0.5], ["O", "4g", 0, 0.3028, 0], ["O", "4h", 0, 0.2028, 0.5], ["O", "8m", 0.2675, 0, 0.1874]], "relaxed_in": "r²SCAN", "starting_structure": "an ordered model of a disordered alloy, made by putting other elements into a structure from the Materials Project or the Crystallography Open Database and relaxing it with the learned potential PET-OMat"}, "ground_state": {"method": "r²SCAN", "program": "our DFT code", "energy_above_hull_meV_per_atom": 35, "magnetic_order": "none"}, "notes_on_the_results": {"notes": ["Aligned by the mean electrostatic potential, HSE06's valence-band top lies 0.90 eV below r²SCAN's, and its conduction-band bottom 0.19 eV above r²SCAN's, whose gap is 1.78 eV with the supercell's settings. These values leave out spin–orbit coupling, which hardly changes the ground state's gap. Unless it is said below, a deep level stays put while those edges move, so its depth changes by that edge's shift.", "With r²SCAN, VASP also relaxed the states that are stable or nearly so in a larger supercell, of 252 atoms whose images lie 14.6 Å apart, and corrected them likewise. That changed their energies by +0.01 eV at +1. The results include those changes, while the structures and any other state's energy are the first cell's. Counting from the valence-band top, the first cell alone gave (+1/0) shallow, about 0.02 eV from the conduction-band bottom by a hydrogen-like model.", "The level (+1/0) is shallow: no deeper state of its electron was found by a search that began in PBEsol, and a hydrogen-like model with a calculated band mass of 0.23 free-electron masses binds it by roughly 0.02 eV.", "At a charge of +1, it has 1 O at 1.00 Å.", "With the Fermi level at the valence-band top, the formation energy is 6.96 eV at a charge of −1. By these runs that charge is never stable, and in a larger cell the defect may not keep it.", "H₂ is taken as no richer than at 1000 K and 1 bar, and all else is at 0 K. Steam and hydrogen's other gaseous compounds are counted only as solids at 0 K, so in a crystal that hydrogen reduces easily the true formation energy is higher. With the Fermi level less than 1.85 eV above the valence-band top its energy is below zero, so it would form until it had pushed the Fermi level back."]}, "run_times": {"this_property": ["Our DFT code, r²SCAN single point (12 atoms, 4×4×4 k-mesh): 4 s on 4 vCPUs (AMD EPYC).", "Our DFT code, HSE06 single point (12 atoms, 4×4×4 k-mesh): 16 s on 16 vCPUs (AMD EPYC).", "Our DFT code, r²SCAN single point with band energies (12 atoms, 5×5×5 k-mesh, bands at 4 k-points): 7 s on 4 vCPUs (AMD EPYC).", "Our DFT code, r²SCAN DFPT Γ-point phonons, permittivity and Born charges with their ground state (12 atoms, 108 k-points, further k-points of its own for the field's response): 29 s on 16 vCPUs (AMD EPYC).", "pydefect, finite-size charge corrections, 18 runs: 2 to 4 s each on 4 vCPUs (AMD EPYC), summing to 38 s.", "Its runs, timed or not, include those on the perfect crystal, and any on an element, but not those behind its hull of competing phases."]}}